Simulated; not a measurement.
{"material": "amorphous SiO₂/largely crystalline HfO₂ with an oxide layer of 50% Mg and 50% Nb, at 10.9×10¹⁴ cations/cm²", "family": "thinner and thicker dipole layers between amorphous silica and largely crystalline hafnia", "design": {"dopant": "Mg", "codopant": "Nb", "share": 50, "cations": 12}, "added_cations_1e14_per_cm2": {"Mg": 5.44, "Nb": 5.44}, "method": "Learned potentials made this structure. NEP89 quenched the two films, and PET-MAD relaxed them, and then, with every mass set to 25 u, melted the middle of the stack at 5000 K, held it at 3200 K for 4.5 ps, cooled it to 1400 K in 9 ps and then to 100 K, and relaxed it. r²SCAN at 500 eV (PAW, Γ point, dipole correction) then relaxed it for up to 12 steps, towards 0.12 eV/Å. Atoms tagged 0 stayed where the potentials put them, and those tagged 2 moved as one body. The undoped stacks' and crystalline oxides' values were calculated beforehand in the DFT code, with the same PAW files. A threshold shift is the vacuum step of a blank, which is the same stack with a layer of HfO₂, less this stack's. The blank's layer has as many cations as this one. What HSE06 adds to the blank is taken from a blank with eight. No cell was tested for whether bonds still join the silica to the hafnia.", "check_against_measurements": "At this dose the method failed its check. With La, Al and Y, mean shifts from the blank were 0.37 V off, where predicting no shift gives 0.29, though the three came out in the measured order. From the stack with no layer, which wasn't the check's zero, they were 0.20 V off. The measured values were interpolated or scaled from other doses, and the other elements and quantities are unchecked at this one. Measured with Mg alone, in other stacks: −0.2 V (Ritzenthaler et al., ICICDT 2015) and −0.5 V (Sato et al., VLSI Symposium 2008), both at unknown doses. No measured shift was compared for Nb.", "limits": "There is no silicon channel, gate metal or fixed charge, and the layer was put at the interface by hand. The potentials have no explicit long-range electrostatics. PET-MAD's energies favour large dipoles more than r²SCAN's do, so it probably exaggerates differences between layers. The slab's free faces can set its gap. The melt's height is fixed by an assumed volume for each oxide, which the added thickness mostly repeats.", "note": "This is one small glass. Its step scatters from glass to glass by 0.6 to 1.2 V, depending on the layer, so only the mean of many is a prediction. A state's shares are as the DFT code divides it among the atoms, and another division would give other shares.", "zero_of_the_shifts": "The blank only adds HfO₂ to HfO₂, which should shift nothing, yet its vacuum step lies 0.41 ± 0.05 V from that of the stack with no layer, for an unknown cause. So the zero of these shifts is unsure by about that much, and those from the blank were mostly more negative than the measured ones. This layer's mean shift is negative from the blank and positive from the stack with no layer, so the calculation doesn't show which way it moves a threshold.", "threshold_shift_of_all_cells_V": {"mean": -0.16, "standard_error": 0.075, "cells": 128, "mean_from_the_stack_with_no_layer": 0.25}, "r2SCAN": {"vacuum_step_hafnia_less_silica_eV": -2.541, "slab_gap_eV": 1.548, "highest_filled_state_shares": {"Si": 0.02, "O": 0.95, "Hf": 0.0, "Mg": 0.02, "Nb": 0.0}, "lowest_empty_state_shares": {"Si": 0.0, "O": 0.3, "Hf": 0.06, "Mg": 0.0, "Nb": 0.64}, "threshold_shift_V": 0.465, "largest_force_left_eV_per_angstrom": 0.085, "dopants": {"Mg": {"effective_coordination_number": 4.34, "oxygen_bond_angstrom": 2.037, "share_of_its_oxygens_on_Si": 0.32, "share_of_its_oxygens_on_Hf": 0.48}, "Nb": {"effective_coordination_number": 4.53, "oxygen_bond_angstrom": 1.913, "share_of_its_oxygens_on_Si": 0.15, "share_of_its_oxygens_on_Hf": 0.59}}, "Si_O_Si_bridges": 42, "oxygens_on_one_Si": 12, "O_O_bonds": 0}, "structure_from_the_learned_potentials": {"cell_angstrom": [10.5, 10.5, 30.0], "elements": "Si Si Si O O Si O Si O O O O O Si O Si O Si O O O Si O O Si O O O O O Si Si Si O Si Si O Si O O O O Si O Si O O O O O Si Si O O O Si Si O O O Si O O Si O O O O O O O O Hf O O O Hf O O O O O O O O O O O Hf Hf O O O O Hf O Hf Hf Hf Hf Hf O O O O Hf O Hf O Hf Hf O O O O Hf O O Hf O Hf Hf Hf O O Hf Hf O Hf Hf O O O O Hf O O O O O O O O O Mg O Mg Nb O O Nb O O O O Nb Mg O O O Mg Nb O O Mg O O O Mg O Nb O O Nb O O O", "tags": "100000100111101010100010000011111100110000011010001111111110111101101000122212212212222111111221112121211212122211211122211221112212212111221221111111111111111111111111111111111", "positions_angstrom": [[6.146, 2.471, 14.334], [4.351, 6.326, 8.793], [2.448, 8.462, 7.944], [2.838, 4.144, 6.104], [7.627, 9.33, 5.246], [5.653, 1.527, 7.693], [5.194, 0.678, 8.976], [7.677, 0.293, 5.941], [6.146, 0.677, 6.374], [4.53, 3.024, 11.2], [7.88, 8.237, 20.363], [3.758, 6.485, 10.342], [9.484, 9.609, 12.522], [7.079, 5.138, 6.046], [1.484, 8.928, 12.032], [1.261, 4.443, 6.354], [2.166, 2.256, 12.242], [0.442, 7.311, 6.295], [3.762, 9.886, 10.871], [1.574, 8.473, 6.561], [0.241, 3.421, 5.553], [9.214, 2.897, 5.869], [7.182, 7.256, 12.289], [8.537, 1.519, 5.21], [8.112, 7.9, 5.876], [5.745, 7.101, 8.635], [7.882, 7.853, 7.497], [10.353, 6.924, 7.746], [0.014, 3.114, 10.133], [3.228, 10.266, 13.499], [0.19, 7.261, 9.328], [0.111, 9.416, 11.303], [7.602, 5.981, 11.411], [0.422, 5.828, 10.036], [7.291, 6.694, 8.486], [4.309, 4.074, 6.782], [8.194, 9.523, 14.801], [3.079, 9.345, 12.216], [3.362, 9.729, 8.292], [4.557, 2.524, 7.095], [8.149, 4.062, 5.485], [8.451, 0.153, 7.358], [8.473, 1.536, 8.227], [9.91, 8.272, 10.382], [3.746, 0.232, 9.502], [7.405, 5.312, 7.638], [1.494, 8.244, 9.225], [3.285, 7.091, 7.858], [7.002, 2.208, 8.297], [9.685, 7.836, 5.442], [3.434, 6.457, 11.946], [10.007, 1.713, 10.717], [8.068, 6.486, 9.872], [4.267, 5.262, 12.626], [2.357, 4.065, 10.255], [4.308, 0.95, 15.952], [2.942, 2.697, 10.942], [8.833, 1.217, 9.739], [5.221, 10.118, 15.726], [4.376, 4.826, 8.217], [5.311, 4.215, 11.951], [6.146, 3.58, 13.196], [6.297, 5.028, 10.986], [0.922, 4.348, 9.589], [0.984, 4.418, 7.973], [2.876, 1.566, 9.738], [7.751, 0.964, 20.306], [9.368, 2.627, 7.467], [2.768, 0.462, 15.937], [7.318, 6.586, 5.312], [1.026, 5.926, 5.716], [5.529, 4.662, 5.857], [1.256, 9.977, 20.661], [3.916, 6.402, 22.968], [6.404, 1.156, 24.727], [3.917, 9.902, 22.969], [6.474, 2.684, 17.6], [6.446, 6.402, 22.77], [1.199, 6.398, 22.791], [5.302, 4.895, 21.058], [6.403, 4.653, 24.724], [3.604, 1.148, 24.788], [5.22, 0.968, 21.139], [8.844, 8.15, 24.79], [1.158, 4.649, 24.747], [6.404, 8.158, 24.72], [9.173, 2.895, 22.976], [5.116, 9.833, 19.12], [6.485, 9.88, 20.685], [4.127, 4.632, 19.438], [2.586, 1.125, 20.945], [1.744, 2.935, 15.42], [7.214, 1.304, 13.971], [6.446, 9.909, 22.766], [2.455, 6.399, 24.37], [4.687, 1.586, 17.385], [1.519, 6.425, 20.683], [1.412, 9.766, 17.044], [10.291, 1.147, 23.27], [9.235, 1.25, 18.964], [7.696, 9.9, 24.355], [9.772, 6.859, 14.1], [1.2, 9.9, 22.79], [0.078, 1.138, 17.287], [0.029, 4.45, 17.499], [2.455, 2.898, 24.37], [0.01, 0.942, 14.649], [10.288, 4.647, 23.273], [5.416, 8.114, 21.174], [7.696, 6.4, 24.357], [2.455, 9.899, 24.371], [9.173, 9.898, 22.973], [0.104, 8.132, 21.046], [2.625, 4.7, 20.94], [6.448, 2.898, 22.767], [1.509, 2.884, 20.732], [6.07, 7.819, 16.676], [0.056, 1.111, 21.116], [7.696, 2.896, 24.356], [3.604, 8.149, 24.787], [5.035, 4.652, 23.251], [4.014, 1.204, 19.477], [6.644, 6.472, 20.645], [1.2, 2.893, 22.788], [3.919, 2.9, 22.971], [7.1, 9.628, 16.416], [3.882, 8.155, 18.902], [8.225, 3.162, 18.51], [5.034, 8.153, 23.249], [5.036, 1.152, 23.25], [5.316, 6.653, 19.081], [1.159, 8.151, 24.747], [8.842, 4.646, 24.788], [0.084, 4.662, 21.088], [10.289, 8.15, 23.272], [10.448, 6.302, 19.28], [2.341, 10.304, 18.819], [2.896, 2.957, 19.156], [1.16, 1.151, 24.747], [8.846, 1.146, 24.789], [4.605, 1.934, 14.678], [9.174, 6.399, 22.978], [3.602, 4.651, 24.785], [5.443, 2.83, 19.419], [6.823, 2.827, 20.848], [8.031, 6.175, 18.682], [3.521, 9.083, 15.101], [1.1, 7.045, 14.179], [9.449, 3.43, 15.019], [1.509, 8.691, 15.075], [9.441, 8.072, 19.068], [3.82, 7.928, 12.623], [1.577, 5.98, 15.53], [7.654, 5.698, 15.773], [2.598, 8.206, 20.478], [9.413, 4.568, 19.428], [8.413, 8.116, 13.381], [0.446, 8.086, 17.672], [7.563, 0.83, 17.484], [3.144, 8.518, 17.115], [8.726, 5.028, 14.108], [6.722, 6.16, 17.204], [5.572, 4.648, 17.604], [7.952, 4.648, 20.65], [2.24, 1.515, 13.982], [0.458, 0.377, 10.704], [10.128, 9.896, 19.275], [6.654, 3.073, 15.721], [1.172, 6.154, 17.433], [10.414, 2.867, 19.452], [9.031, 0.67, 13.684], [8.639, 5.077, 12.208], [2.719, 6.158, 18.832], [0.181, 2.926, 16.242], [9.4, 1.804, 12.224], [1.92, 6.3, 12.587], [8.34, 8.687, 17.736]]}, "structure_after_r2SCAN": {"cell_angstrom": [10.5, 10.5, 30.0], "elements": "Si Si Si O O Si O Si O O O O O Si O Si O Si O O O Si O O Si O O O O O Si Si Si O Si Si O Si O O O O Si O Si O O O O O Si Si O O O Si Si O O O Si O O Si O O O O O O O O Hf O O O Hf O O O O O O O O O O O Hf Hf O O O O Hf O Hf Hf Hf Hf Hf O O O O Hf O Hf O Hf Hf O O O O Hf O O Hf O Hf Hf Hf O O Hf Hf O Hf Hf O O O O Hf O O O O O O O O O Mg O Mg Nb O O Nb O O O O Nb Mg O O O Mg Nb O O Mg O O O Mg O Nb O O Nb O O O", "tags": "100000100111101010100010000011111100110000011010001111111110111101101000122212212212222111111221112121211212122211211122211221112212212111221221111111111111111111111111111111111", "positions_angstrom": [[6.454, 2.356, 14.147], [4.351, 6.326, 8.793], [2.448, 8.462, 7.944], [2.838, 4.144, 6.104], [7.627, 9.33, 5.246], [5.653, 1.527, 7.693], [5.267, 0.621, 8.96], [7.677, 0.293, 5.941], [6.146, 0.677, 6.374], [4.641, 2.994, 11.129], [8.417, 8.044, 20.186], [3.834, 6.473, 10.35], [9.706, 9.586, 12.476], [7.079, 5.138, 6.046], [1.637, 8.866, 11.967], [1.261, 4.443, 6.354], [2.297, 2.224, 12.214], [0.442, 7.311, 6.295], [3.932, 9.729, 10.799], [1.574, 8.473, 6.561], [0.241, 3.421, 5.553], [9.214, 2.897, 5.869], [7.32, 7.146, 12.305], [8.537, 1.519, 5.21], [8.112, 7.9, 5.876], [5.745, 7.101, 8.635], [7.882, 7.853, 7.497], [10.353, 6.924, 7.746], [0.139, 3.055, 10.088], [3.472, 10.21, 13.385], [0.212, 7.21, 9.319], [0.269, 9.358, 11.212], [7.734, 5.922, 11.349], [0.5, 5.796, 10.037], [7.291, 6.694, 8.486], [4.309, 4.074, 6.782], [8.524, 9.446, 14.736], [3.233, 9.259, 12.149], [3.362, 9.729, 8.292], [4.557, 2.524, 7.095], [8.149, 4.062, 5.485], [8.451, 0.153, 7.358], [8.473, 1.536, 8.227], [9.965, 8.197, 10.42], [3.835, 0.173, 9.493], [7.405, 5.312, 7.638], [1.498, 8.232, 9.228], [3.285, 7.091, 7.858], [7.002, 2.208, 8.297], [9.685, 7.836, 5.442], [3.572, 6.35, 11.933], [10.136, 1.648, 10.626], [8.134, 6.51, 9.834], [4.46, 5.196, 12.606], [2.454, 4.031, 10.215], [4.692, 0.778, 15.748], [3.048, 2.67, 10.907], [8.876, 1.219, 9.737], [5.579, 9.939, 15.487], [4.376, 4.826, 8.217], [5.475, 4.15, 11.866], [6.376, 3.485, 13.038], [6.42, 4.995, 10.898], [1.003, 4.324, 9.576], [0.984, 4.418, 7.973], [2.967, 1.494, 9.76], [8.274, 0.753, 20.116], [9.368, 2.627, 7.467], [3.14, 0.359, 15.813], [7.318, 6.586, 5.312], [1.026, 5.926, 5.716], [5.529, 4.662, 5.857], [1.8, 9.77, 20.428], [4.508, 6.2, 22.736], [6.995, 0.954, 24.495], [4.508, 9.7, 22.737], [6.938, 2.506, 17.389], [7.038, 6.2, 22.538], [1.79, 6.196, 22.559], [5.845, 4.69, 20.827], [6.994, 4.452, 24.492], [4.196, 0.946, 24.556], [5.753, 0.743, 20.905], [9.435, 7.948, 24.558], [1.75, 4.447, 24.515], [6.995, 7.957, 24.488], [9.764, 2.693, 22.743], [5.659, 9.614, 18.854], [7.012, 9.662, 20.451], [4.637, 4.437, 19.222], [3.123, 0.924, 20.721], [2.106, 2.874, 15.269], [7.482, 1.168, 13.765], [7.037, 9.707, 22.534], [3.047, 6.197, 24.138], [5.172, 1.379, 17.174], [2.045, 6.235, 20.438], [1.823, 9.626, 16.827], [10.882, 0.945, 23.038], [9.72, 1.073, 18.762], [8.288, 9.698, 24.123], [10.02, 6.795, 13.97], [1.792, 9.698, 22.557], [0.528, 0.971, 17.112], [0.399, 4.284, 17.282], [3.046, 2.696, 24.138], [0.392, 0.858, 14.554], [10.879, 4.445, 23.041], [5.962, 7.92, 20.964], [8.288, 6.198, 24.125], [3.047, 9.697, 24.139], [9.764, 9.696, 22.741], [0.658, 7.937, 20.834], [3.162, 4.51, 20.717], [7.039, 2.696, 22.535], [2.039, 2.686, 20.494], [6.416, 7.656, 16.567], [0.614, 0.919, 20.896], [8.287, 2.694, 24.124], [4.195, 7.947, 24.554], [5.626, 4.45, 23.019], [4.53, 0.986, 19.255], [7.155, 6.283, 20.409], [1.792, 2.692, 22.556], [4.51, 2.699, 22.739], [7.425, 9.467, 16.321], [4.35, 7.973, 18.59], [8.698, 2.968, 18.316], [5.625, 7.951, 23.017], [5.627, 0.95, 23.018], [5.775, 6.464, 18.889], [1.751, 7.949, 24.515], [9.434, 4.444, 24.556], [0.636, 4.469, 20.862], [10.88, 7.948, 23.04], [10.917, 6.114, 19.082], [2.873, 10.067, 18.605], [3.406, 2.754, 18.929], [1.751, 0.949, 24.515], [9.437, 0.944, 24.557], [4.938, 1.814, 14.521], [9.765, 6.197, 22.746], [4.194, 4.449, 24.553], [5.938, 2.625, 19.216], [7.354, 2.623, 20.608], [8.466, 5.982, 18.491], [3.909, 8.866, 14.848], [1.337, 6.995, 14.033], [9.768, 3.253, 14.813], [1.807, 8.634, 14.934], [9.932, 7.903, 18.84], [3.894, 7.821, 12.696], [1.872, 5.888, 15.319], [8.048, 5.556, 15.592], [3.132, 8.004, 20.229], [9.906, 4.372, 19.22], [8.635, 8.047, 13.268], [0.897, 7.9, 17.482], [8.012, 0.666, 17.308], [3.567, 8.326, 16.831], [9.063, 4.898, 13.921], [7.138, 5.997, 17.036], [6.026, 4.459, 17.428], [8.481, 4.447, 20.461], [2.472, 1.39, 13.892], [0.567, 0.295, 10.546], [10.632, 9.715, 19.076], [7.04, 2.934, 15.518], [1.601, 5.966, 17.233], [10.913, 2.68, 19.243], [9.34, 0.623, 13.639], [8.815, 4.994, 12.049], [3.185, 5.961, 18.585], [0.53, 2.754, 16.026], [9.673, 1.73, 12.183], [2.044, 6.151, 12.457], [8.75, 8.503, 17.566]]}, "run_times": ["melt and quench of 2 cells with the learned potential PET-MAD, 64 runs (177 atoms): 2,523 to 6,088 s each on 4 vCPUs (AMD EPYC, Intel Xeon).", "r²SCAN relaxation, 128 runs (177 atoms): 108 to 919 s each on 16 vCPUs (AMD EPYC, Intel Xeon).", "HSE06 single point, 4 runs (177 atoms): 481 to 632 s each on 16 vCPUs (AMD EPYC)."]}